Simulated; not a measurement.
{"subject": "a clean grain boundary", "material": "W (bcc)", "boundary": "Σ25 (430)[001] symmetric tilt boundary", "method": "Plane-wave PAW DFT in our DFT code, at 0 K, without vibrations or spin–orbit coupling. The cell is a periodic bicrystal of 84 atoms, with two equivalent boundaries about 13 Å apart. r²SCAN relaxed its atoms (to 0.01 eV/Å, from a shaken start in place of the program's test for saddles) and its third vector, with the other two held at r²SCAN's bulk lattice. The boundary's energy is the bicrystal's excess over the perfect crystal, on the same k-points in the plane. The work of separation is the energy to part one boundary into two faces in the same repeat, so it has no plastic work and no larger reconstruction. The faces are as the cut leaves them, and may keep part of the boundary. r²SCAN relaxed the faces on a coarser mesh, and their energy is on the bicrystal's. The values in PBEsol and RPBE are single points on r²SCAN's structures, scaled evenly to each method's own bulk volume. The bicrystal's mesh has 72 k-points, a Gaussian smearing of 0.15 eV is extrapolated to none, and the smooth cutoff's middle is 450 eV in r²SCAN, 450 eV in PBEsol and 450 eV in RPBE. The search for lower electronic states was on for these energies.", "search": "Potentials only proposed the structures. 1,724 trials, many with annealing, varied the grains' slide and the boundary's number of atoms, in repeats of up to 2 coincidence cells. Most ran on the learned potential NEP89, and the learned potential PET-MAD ranked the best. The first two searches, which were independent, ended on the same energy. r²SCAN relaxed 4 candidates, and this is the lowest that ended soundly, or the simplest within 0.003 J/m² plus 0.7% of it. The cut is the weakest that the potential found among 77 flat and wavy ones.", "lab_check": "This sort missed its lab check, of clean boundaries in metals. The median of three of our higher-energy boundaries stood for a polycrystal. The energies were measured hot, and ours are at 0 K. Works of separation are unchecked.", "our_tests": "These are of samples from all our crystals. Of 62 boundaries searched again, about three times as long and from other seeds, 4 fell by 3 to 5% in energy and no other by over 1%. In 30, grains 1.7 times as thick changed the energy by 1.3% on average (at most 6.5%), and the excess volume by 0.03 Å (10% of its mean). Relaxing 13 again, with no symmetry and the program's own tolerances and test for saddles, left 12 within 0.5%, while one grain of the other transformed. On six, VASP's r²SCAN was within 3% of our DFT code's in the work of separation, and in the energy within 4%, or 0.003 J/m² for a twin of 0.02.", "geometry": {"relation": "The upper grain is the lower one turned by 180° about the boundary's normal.", "disorientation_deg": 16.3, "lower_grain's_directions": {"x": "[001]", "y": "[3-40]"}, "r²SCAN_lattice_constants_A": [3.169, 3.169, 3.169], "in_series": ["symmetric tilt about [001], at 73.7° (the tilt angle, which is 0° on (100))"]}, "boundary_energy_J_m2": {"r²SCAN": 2.173, "PBEsol": 2.07, "RPBE": 1.944}, "work_of_separation_J_m2": {"r²SCAN": 5.46, "PBEsol": 5.63, "RPBE": 4.75}, "agreement": "The methods agree on the sign of the boundary's energy, and span 11% of r²SCAN's value. The methods agree on the sign of the work of separation, and span 16% of r²SCAN's value.", "r²SCAN_plain_faces": {"about": "r²SCAN relaxed the perfect crystal's slab, 14 Å thick or more and in its smallest repeat, at the flat cut on this plane that the potential found weakest. Where the grains' planes differ, it's the mean of their two slabs. The work to those faces is the work of that cleaving less the boundary's energy.", "work_of_cleaving_the_perfect_crystal_J_m2": 7.6, "work_of_separation_to_those_faces_J_m2": 5.42}, "r²SCAN_form": {"about": "A bond joins atoms within 3.83 Å. An atom is disturbed if its nearest shells, of twelve or more atoms, lie, as a root mean square, over a tenth of the shortest bond from their places in either grain. A hole's radius is the distance from its middle to the nearest nucleus. Counts are for one boundary.", "excess_volume_A3_per_A2": 0.19, "repeat_in_coincidence_cells": 1, "repeat's_area_A2": 50.2, "the_boundary's_plane_is": "no mirror or glide plane", "disturbed_atoms_per_nm2": 33.9, "net_bonds_missing_per_nm2": 0.0, "bonds_cut_in_separation_per_nm2": 57.8, "shortest_distances_A": {"bicrystal": {"W–W": 2.48}, "bulk": {"W–W": 2.74}}, "roomiest_hole's_radius_A": {"bicrystal": 2.04, "bulk": 1.77}}, "r²SCAN_sites": {"about": "The 12 most disturbed of the boundary's unlike sites, and then the bulk's.", "columns": ["element", "height_over_the_boundary_A", "in_each_repeat", "bonds", "shortest_bond_A", "mean_bond_A", "voronoi_volume_A3", "bader_charge_e"], "rows": [["W", 0.0, 1, 14, 2.51, 3.0, 16.1, -0.04], ["W", 0.0, 1, 16, 2.7, 3.14, 18.0, 0.09], ["W", 1.05, 2, 13, 2.48, 2.89, 15.6, -0.06], ["W", 1.4, 2, 15, 2.66, 3.1, 18.1, 0.07], ["W", 2.12, 2, 13, 2.51, 2.89, 15.7, -0.05], ["W", 0.0, 1, 14, 2.66, 2.95, 16.2, -0.03], ["W", 1.17, 2, 14, 2.66, 2.98, 16.6, -0.03], ["W", 1.11, 2, 14, 2.64, 2.92, 15.8, 0.01], ["W", 2.56, 2, 14, 2.64, 2.98, 16.9, 0.04], ["W", 3.12, 2, 14, 2.55, 2.95, 15.6, -0.03], ["W", 2.3, 2, 14, 2.64, 2.94, 16.0, 0.0], ["W", 3.78, 2, 14, 2.66, 2.95, 16.4, 0.01], ["W", "bulk", null, 14, 2.74, 2.93, 15.9, 0.0]]}, "r²SCAN_other_forms": [{"repeat_in_coincidence_cells": 1, "boundary_energy_J_m2": 2.324, "excess_volume_A3_per_A2": 0.2}, {"repeat_in_coincidence_cells": 2, "boundary_energy_J_m2": 2.359, "excess_volume_A3_per_A2": 0.23}], "r²SCAN_structure": {"about": "The relaxed bicrystal, in Cartesian Å. One boundary lies at z = 13.50, and the other at about 0.", "cell": [[3.169, 0.0, 0.0], [0.0, 15.845, 0.0], [0.0, 0.0, 27.0]], "atoms": ["W 0.00 0.76 0.00", "W 1.58 2.95 0.00", "W 1.58 14.37 0.00", "W 2.50 5.30 1.05", "W 0.87 7.55 1.11", "W 2.48 9.77 1.17", "W 1.00 11.97 1.40", "W 2.92 14.25 2.12", "W 1.34 0.64 2.30", "W 2.83 2.80 2.56", "W 1.05 5.05 3.12", "W 2.58 7.32 3.32", "W 1.02 9.53 3.49", "W 2.68 11.71 3.78", "W 1.21 13.93 4.23", "W 2.82 0.33 4.54", "W 1.18 2.52 4.85", "W 2.68 4.74 5.25", "W 1.05 6.98 5.52", "W 2.65 9.20 5.76", "W 1.11 11.41 6.04", "W 2.76 13.62 6.42", "W 1.20 0.00 6.75", "W 2.76 2.22 7.08", "W 1.11 4.43 7.46", "W 2.65 6.64 7.74", "W 1.05 8.86 7.98", "W 2.68 11.10 8.25", "W 1.18 13.32 8.65", "W 2.82 15.52 8.96", "W 1.21 1.91 9.26", "W 2.68 4.14 9.72", "W 1.02 6.32 10.01", "W 2.58 8.53 10.18", "W 1.05 10.80 10.38", "W 2.83 13.04 10.94", "W 1.34 15.20 11.20", "W 2.92 1.60 11.38", "W 1.00 3.88 12.10", "W 2.48 6.07 12.33", "W 0.87 8.30 12.39", "W 2.50 10.55 12.45", "W 0.00 15.09 13.50", "W 1.58 12.90 13.50", "W 1.58 1.47 13.50", "W 0.67 10.55 14.55", "W 2.30 8.30 14.61", "W 0.69 6.07 14.67", "W 2.17 3.88 14.90", "W 0.25 1.60 15.62", "W 1.83 15.20 15.80", "W 0.34 13.04 16.06", "W 2.12 10.80 16.62", "W 0.59 8.53 16.82", "W 2.15 6.32 16.99", "W 0.49 4.14 17.28", "W 1.96 1.91 17.73", "W 0.35 15.52 18.04", "W 1.99 13.32 18.35", "W 0.48 11.10 18.75", "W 2.11 8.86 19.02", "W 0.52 6.64 19.26", "W 2.06 4.43 19.53", "W 0.41 2.22 19.92", "W 1.97 0.00 20.25", "W 0.41 13.62 20.58", "W 2.06 11.41 20.96", "W 0.52 9.20 21.24", "W 2.11 6.98 21.48", "W 0.48 4.74 21.75", "W 1.99 2.52 22.15", "W 0.35 0.33 22.46", "W 1.96 13.93 22.76", "W 0.49 11.71 23.22", "W 2.15 9.53 23.51", "W 0.59 7.32 23.68", "W 2.12 5.05 23.88", "W 0.34 2.80 24.44", "W 1.83 0.64 24.70", "W 0.25 14.25 24.88", "W 2.17 11.97 25.60", "W 0.69 9.77 25.83", "W 2.30 7.55 25.89", "W 0.67 5.30 25.95"]}, "run_times": ["search for the boundary's low forms, on the learned potential NEP89 (in LAMMPS) and the learned potential PET-MAD, 2 runs: 285 to 366 s each on 16 vCPUs (AMD EPYC, Intel Xeon).", "r²SCAN relaxation of the bulk, in our DFT code (1 atoms): 18 s on 16 vCPUs (AMD EPYC).", "r²SCAN relaxation of one form of the boundary, with single points of it and of the perfect crystal, in our DFT code, 3 runs (84 to 88 atoms): 459 to 548 s each on 16 vCPUs (AMD EPYC, Intel Xeon).", "r²SCAN relaxation of one form of the boundary, with single points of it and of the perfect crystal, in our DFT code (166 atoms): 565 s on 32 vCPUs (AMD EPYC).", "r²SCAN single points of the bicrystal and the perfect crystal, in our DFT code, 2 runs (84 atoms): 738 to 1,193 s each on 16 vCPUs (AMD EPYC).", "search for the weakest cut, on the learned potential PET-MAD (84 atoms): 37 s on 16 vCPUs (AMD EPYC).", "r²SCAN relaxation and single point of the cleaved cell, in our DFT code, 2 runs (45 to 84 atoms): 749 to 938 s each on 16 vCPUs (AMD EPYC, Intel Xeon).", "PBEsol relaxation of the bulk, in our DFT code (1 atoms): 13 s on 16 vCPUs (AMD EPYC).", "PBEsol single points of the bicrystal and the perfect crystal, in our DFT code (43 atoms): 699 s on 16 vCPUs (AMD EPYC).", "PBEsol single point of the cleaved cell, in our DFT code, in which at least one calculation stopped for want of memory: 447 s on 16 vCPUs (AMD EPYC).", "PBEsol single point of the cleaved cell, in our DFT code (84 atoms): 343 s on 32 vCPUs (AMD EPYC).", "RPBE relaxation of the bulk, in our DFT code (1 atoms): 14 s on 16 vCPUs (AMD EPYC).", "RPBE single points of the bicrystal and the perfect crystal, in our DFT code (84 atoms): 350 s on 16 vCPUs (AMD EPYC).", "RPBE single point of the cleaved cell, in our DFT code (84 atoms): 1,551 s on 16 vCPUs (Intel Xeon).", "r²SCAN single points of the bicrystal and the perfect crystal, in our DFT code (166 atoms): 5,370 s on 32 vCPUs (Intel Xeon).", "search for the perfect crystal's weakest flat cut, on the learned potential PET-MAD (45 atoms): 17 s on 8 vCPUs (Intel Xeon)."]}